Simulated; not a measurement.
{"formula": "LaMn2GeN", "space_group": "Cmcm", "property": "effective masses", "method": {"name": "r²SCAN without spin–orbit coupling or phonons, as the bare bands' conductivity masses, averaged over each edge's carriers at 300 K", "program": "The DFT code and BoltzTraP2 26.3.1", "known_error": "Our tests don't cover masses that fail their checks, or that are from a gap under 0.1 eV."}, "notes": ["Carrier masses, by BoltzTraP2 on the DFT code's bands in r²SCAN without spin–orbit coupling, whose gap is 0.08 eV. They are averaged over the carriers in all of a band edge's valleys at 300 K, with one relaxation time. Below, k is in the reciprocal axes of the conventional cell. The figures in these notes are only a guide, and aren't given as values.", "The remaining notes are on the crystal's structure and ground state.", "r²SCAN can choose the wrong magnetic order, or give one to a crystal that really has none."], "caution": "Some of these results are doubtful; see the notes after them.", "values": {"electron_mass_mₑ": null, "hole_mass_mₑ": null}, "structure": {"cell": {"a": 3.915, "b": 11.535, "c": 7.377}, "sites": [["La", "4c", 0, 0.4577, 0.25], ["Mn", "8f", 0, 0.1625, 0.0568], ["Ge", "4c", 0, 0.7321, 0.25], ["N", "4a", 0, 0, 0]], "relaxed_in": "r²SCAN", "starting_structure": "a calculated one, made by putting other elements into a structure from the Materials Project or the Crystallography Open Database and relaxing it with the learned potential PET-OMat"}, "ground_state": {"method": "r²SCAN", "program": "dft", "energy_above_hull_meV_per_atom": 0, "magnetic_order": "antiferromagnetic"}, "notes_on_the_results": {"notes": ["Electrons, whose edge lies at the zone-boundary point k = (0, 1, 0): 0.45 mₑ along c, 0.90 along a and 2.76 along b, with a harmonic mean of 0.81. Their density-of-states mass, with all bands and valleys, is 1.17 mₑ. At the edge's own wavevector, the next band of its spin lies 0.82 eV higher. Among the states within 0.1 eV of the edge, that vertical distance falls to about 0.56 eV.", "Holes, whose edge lies at Γ: 0.50 mₑ along c, 1.19 along a and 1.26 along b, with a harmonic mean of 0.82. Their density-of-states mass, with all bands and valleys, is 0.93 mₑ. At the edge's own wavevector, the next band of its spin lies 0.39 eV lower. Among the states within 0.1 eV of the edge, that vertical distance falls to about 0.21 eV.", "With a gap under 0.1 eV the masses are unsure, since a slight error in the levels could close it, or change a light mass greatly.", "The remaining notes are on the crystal's structure and ground state.", "Calculated moments can open a gap as narrow as this crystal's in one that is really a metal, as r²SCAN's do in TaSe₂, though a real gap may also be wider."]}, "run_times": {"this_property": ["r²SCAN single point with band energies, 5 runs (10 atoms, 540 k-points, spin-polarised): from 29 s (bands at 68 k-points) to 54 s (bands at 225 k-points) on 16 vCPUs (AMD EPYC), summing to 3.5 min.", "BoltzTraP2, band interpolation and Boltzmann transport (10 atoms, 8 bands, 509 irreducible k-points): 7 s on 4 vCPUs (AMD EPYC).", "Together these used 56 vCPU-minutes."]}}